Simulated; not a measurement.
{"formula": "CsTlSnSe2", "space_group": "C2/m", "property": "relaxed structure and formation energy", "method": {"name": "r²SCAN+rVV10", "program": "our DFT code"}, "notes": ["A learned potential took the relaxation's first steps, and DFT finished it. No distortion of lower symmetry was looked for, except any that an order of spins or orbitals brings, so the crystal may be unstable against one.", "The values with spin–orbit coupling rest on a further run, with no atom moved. All the others leave it out. In our tests on six compounds, our DFT code and VASP differed by 0.01 eV per atom on average in the coupling's effect on the formation energy.", "The hull is built from a list of measured and predicted phases of these elements, in the same method. Most of those were relaxed by a learned potential and then loosely by DFT, which in a few left the potential's cell as it was.", "Without spin–orbit coupling, which lowers free atoms of Tl, Pb, Bi and Po, the cohesive energy is too high.", "A label such as Se1 counts that element's sites, in the structure's order.", "The formation energy is relative to bcc Cs, hcp Tl, grey Sn and trigonal Se.", "Our list of phases has no other structure of this formula, so none was compared.", "Without spin–orbit coupling, a narrow gap in r²SCAN+rVV10 of a compound of Sb, Te, Hg or Tl can be too wide as well as too narrow."], "values": {"formation_energy_eV_per_atom": -0.757, "energy_above_hull_meV_per_atom": 51, "cohesive_energy_eV_per_atom": 3.16, "band_gap_eV": 0.85, "gap_is_direct": false, "least_direct_gap_eV": 1.15, "density_g_per_cm3": 5.66, "volume_Å3_per_atom": 36.01, "magnetic_order": "none", "formation_energy_with_spin_orbit_eV_per_atom": -0.733, "band_gap_with_spin_orbit_eV": 0.81, "least_direct_gap_with_spin_orbit_eV": 1.09, "dimensions_of_bonding": 3, "is_polar": false, "nearest_neighbours_Å": {"Sn–Se": 2.62, "Tl–Se": 2.97, "Cs–Se": 3.57}, "neighbours": {"Cs": "5 Se (2 at 3.57, 2 at 3.60 and 1 at 3.82 Å)", "Tl": "4 Se (2 at 2.97, 1 at 3.15 and 1 at 3.55 Å) [TlSe₄, all to one side, with angles of 77, 83, 91 and 152°]", "Sn": "3 Se (1 at 2.62 and 2 at 2.76 Å) [SnSe₃ trigonal pyramid]", "Se1": "2 Sn at 2.76 Å (101° apart), 1 Tl at 3.15 Å and 3 Cs (2 at 3.57 and 1 at 3.82 Å)", "Se2": "1 Sn at 2.62 Å, 3 Tl (2 at 2.97 and 1 at 3.55 Å) and 2 Cs at 3.60 Å"}, "shortest_distances_of_other_pairs_Å": {"Sn–Sn": 3.74, "Cs–Sn": 3.95, "Tl–Tl": 4.0, "Cs–Tl": 4.0}, "lowest_mixture_of_other_formulas": [{"formula": "Cs3SnSe3", "space_group": "C2/c", "share_of_atoms": 0.467, "formation_energy_eV_per_atom": -1.247, "structure_is_by_analogy": true}, {"formula": "Tl4SnSe3", "space_group": "P2_1", "share_of_atoms": 0.4, "formation_energy_eV_per_atom": -0.445, "structure_is_from": "the Materials Project"}, {"formula": "SnSe", "space_group": "Pnma", "share_of_atoms": 0.1, "formation_energy_eV_per_atom": -0.478, "structure_is_from": "the Materials Project"}, {"formula": "Sn", "share_of_atoms": 0.033}], "energy_above_that_mixture_meV_per_atom": 51}, "structure": {"cell": {"a": 17.015, "b": 4.255, "c": 12.295, "beta": 126}, "sites": [["Cs", "4i", 0.2342, 0, 0.1983], ["Tl", "4i", 0.0999, 0, 0.4633], ["Sn", "4i", 0.4642, 0, 0.1175], ["Se", "4i", 0.1046, 0, 0.818], ["Se", "4i", 0.3573, 0, 0.6638]], "relaxed_in": "r²SCAN+rVV10", "before_relaxation": {"source": "a calculated one from the Alexandria database", "space_group": "C2/m", "cell": {"a": 17.421, "b": 4.4, "c": 12.67, "beta": 124.45}, "sites": [["Cs", "4i", 0.2388, 0, 0.186], ["Tl", "4i", 0.1104, 0, 0.4501], ["Sn", "4i", 0.4715, 0, 0.1188], ["Se", "4i", 0.0948, 0, 0.8162], ["Se", "4i", 0.3525, 0, 0.6804]]}}, "notes_on_the_results": {"notes": ["Through its 4 Se, Tl shares edges with 2 Tl and 2 Sn, and corners with 2 Tl (Tl–Se–Tl 91°) and 1 Sn. Through its 3 Se, Sn shares edges with 2 Tl, and corners with 1 Tl and 2 Sn (Sn–Se–Sn 101°). That count leaves out Cs.", "The crystal's strongest bonds, judged by their lengths, formed layers before its relaxation, and now form a three-dimensional network. A bond that joins them, Cs–Tl, has shortened from 4.39 to 4.00 Å.", "No moments survive from a start with parallel spins.", "The band gap is indirect, from a point near k = (0.05, 0.08, −0.49) to the zone-boundary point k = (1, 0, 0). The least direct gap lies at the zone-boundary point k = (1, 0, 0). Here k is in the reciprocal axes of the conventional cell."], "on_the_method": {"known_error": "On compounds with a large volume per atom in our tests, it missed measured formation enthalpies by 0.06 eV per atom and volumes by 1.7% on average. Its competing phases and elements may have used any of our builds. Put on one zero, their energies agreed within 0.13 meV per atom in nine of ten, but about one magnetic run in fifty ended in another state."}}, "run_times": {"relaxation_and_ground_state": ["The learned potential PET-MAD, first guess at the structure, which DFT may not use (10 atoms): 14 s on 4 vCPUs (AMD EPYC).", "Our DFT code, r²SCAN+rVV10 single point, 2 runs (10 atoms): 21 s (40 k-points) and 28 s (36 k-points, spin-polarised) on 4 vCPUs (Intel Xeon).", "Our DFT code, r²SCAN+rVV10 relaxation, 3 runs (10 atoms): from 10 s (60 k-points, 5 steps) to 12 s (36 k-points, 11 steps) on 16 vCPUs (AMD EPYC), summing to 33 s.", "Our DFT code, r²SCAN+rVV10 single point with band energies, 4 runs (10 atoms, 81 k-points): from 6 s (bands at 30 k-points) to 12 s (bands at 139 k-points) on 16 vCPUs (AMD EPYC), summing to 36 s.", "Our DFT code, r²SCAN+rVV10+SOC single point with band energies (10 atoms, 40 k-points, bands at 13 k-points): 14 s on 16 vCPUs (AMD EPYC).", "Together these used 26 vCPU-minutes."]}}